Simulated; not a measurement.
{"formula": "YGeBi", "space_group": "Cmcm", "property": "optical response and colour of a metal", "method": {"name": "r²SCAN+rVV10", "program": "dft", "known_error": "In our tests on 21 metals, its reflectance near 633 nm missed the measured one by 4 percentage points in the median, but by 19 to 28 in copper, TiN and AuAl₂, and in an earlier test by 38 in VN."}, "notes": ["The spectrum is that of independent particles, without local fields or spin–orbit coupling. The free electrons' damping isn't calculated, but taken as 0.1 eV. The transitions between bands are smeared by 0.1 eV, and their lifetimes, which would smooth peaks and dips, are left out.", "A reflectance is a flat surface's at normal incidence, and the colour is that of its mirror reflection in daylight. They and ε are means over polarisations. The film is free-standing and has that mean ε, and the sunlight is AM1.5G. The sphere is far smaller than the wavelength, and a value for a range is a mean over photon energy.", "The lowest plasmon is taken as the first energy at which ε₁ rises through zero with an ε₂ under 2, or under 5 if that zero is sharp. The strongest peak of energy loss can lie far higher. Over 8 eV ε₁ often grazes zero, so the plasmon can be many eV wide, and another zero could have counted. Its energy hasn't been tested against measurement."], "structure": {"cell": {"a": 4.438, "b": 16.52, "c": 4.141}, "sites": [["Y", "4c", 0, 0.0947, 0.25], ["Ge", "4c", 0, 0.4507, 0.25], ["Bi", "4c", 0, 0.7465, 0.25]], "relaxed_in": "r²SCAN+rVV10", "starting_structure": "a calculated one from the Alexandria database"}, "values": {"unscreened_plasma_energy_of_free_electrons_eV": 5.46, "least_unscreened_plasma_energy_over_polarisations_eV": 2.35, "polarisation_of_plasmon_and_onset": "along a", "lowest_plasmon_eV": 14.89, "interband_onset_eV": null, "reflectance_percent": {"450 nm": 53, "550 nm": 52, "633 nm": 57, "650 nm": 58}, "permittivity_at_633_nm": {"ε1": -1.5, "ε2": 17}, "interband_ε2": {"0.5 eV": 79, "0.75 eV": 37, "1 eV": 28, "1.25 eV": 21, "1.5 eV": 18, "2 eV": 17, "3 eV": 16, "5 eV": 7.7}, "plasmonic_quality_−ε1/ε2_at_633_nm": 0.09, "colour_CIELAB": {"L*": 78, "a*": 3, "b*": 1, "C*": 3}, "sunlight_absorbed_by_an_opaque_piece_percent": 38, "daylight_through_a_10_nm_film_percent": 27, "width_of_hyperbolic_range_eV": 0.0, "absorption_of_a_small_sphere_in_water_um2_per_um3": {"400 to 700 nm": 15, "700 to 1350 nm": 4.2}, "mean_interband_ε2_from_800_to_2500_nm": 32}, "ground_state": {"method": "r²SCAN+rVV10", "program": "dft", "energy_above_hull_meV_per_atom": 82, "magnetic_order": "none"}, "notes_on_the_results": {"notes": ["The free electrons' plasma energy is 5.46 eV (6.8 along a, 2.3 along b and 6.2 along c). The plasmon is given for light polarised along a, where the crystal conducts best. With the transitions between bands, the lowest plasmon lies at 14.89 eV, where that polarisation's ε₁ rises through zero and ε₂, with the free electrons' part, is 0.23.", "For light polarised along a, the ε₂ of the transitions between bands is already over 1 at 0.3 eV, the lowest energy that is looked at, so no onset is given. A clear window, in which it stays under 1 just above the plasmon, is looked for only where the plasmon lies under 5 eV.", "At 633 nm, by axis, ε is −6.7 + 17i along a, 10 + 21i along b and −8.0 + 14i along c. Depending on the polarisation, it reflects 60% along a, 49% along b and 62% along c, a contrast of 13 points.", "The absorption of a small sphere of it in water has no strong, clear peak between 0.5 and 5 eV, but rises to 67 μm² per μm³ by 5 eV. The sphere's plasmon needs ε₁ near −3.5 and a small ε₂.", "From 0.38 eV to 3.08 eV, ε₁ is negative for one polarisation and positive for another. But to count as hyperbolic it has to be larger in size than ε₂ in both, and no such range is 0.05 eV wide. Within that stretch it comes nearest at 1.40 eV, where ε is −20 + 19i along a, 13 + 19i along b and −25 + 20i along c."]}, "run_times": {"this_property": ["r²SCAN+rVV10 single point with independent-particle optics (6 atoms, 384 k-points, 192-point k-mesh for the optics, 95 bands, k·p interpolation between the k-points): 80 s on 4 vCPUs (AMD EPYC)."]}}